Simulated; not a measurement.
{"reaction": "[Pt(H₂O)₄]²⁺ + NH₂OH ⇌ [Pt(NH₂OH)(H₂O)₃]²⁺ + H₂O", "what": "Binding of NH₂OH, to give Pt(II) with 1 × hydroxylamine, at a net charge of +2", "ligand": {"name": "hydroxylamine", "as_a_neutral_molecule": "NH₂OH", "SMILES_without_its_movable_protons,_and_with_its_donors_numbered": "[NH2:1][O-:2]"}, "about": "An equilibrium in water at 25 °C and infinite dilution, of the sort that decides what wet etches, cleans and polishes dissolve and keep in solution. A complex here has one central atom, and is given in its lowest form found, with whatever number of bound waters that has. Ions and ligands are crossed to fill series, so many of these species would really precipitate, polymerise or react further, or form too slowly to be seen, and none of that is considered.", "series": ["Binding of NH₂OH, to give M(II) with 1 × hydroxylamine, at a net charge of +2", "Binding of L, with a charge of 0, to give Pt(II) with 1 × L, at a net charge of +2", "Binding of NH₂OH, to give Pt(II) with n × hydroxylamine, at a net charge of +2"], "method": {"solvent": "There are two models of the water, both inside a continuum. The fuller one gives each solute 12 explicit outer waters, beyond any that are bound to its centre. The other has no outer waters. The continuum has no hydrogen bonds, and hydrates small or highly charged ions too weakly, so without outer waters a reaction that neutralises charge is often too favourable by many powers of ten.", "structures": "The learned potential OrbMol-v2, with a cheap continuum and corrections from DFT, searched the number of bound waters, the donors, the protons' places, the shape and the conformation. The lowest forms were then relaxed in B3LYP-D4 by PySCF, in C-PCM water with SMD's radii, with def2-SVP on H to F, def2-TZVP on heavier atoms (less the main groups' f functions), and diffuse functions on N, chalcogens and halogens. They were ranked by their free energy in ωB97M-V, the main method, less 8 kJ/mol for each bound water, which is our estimate of its gain from outer waters. The lowest was given outer waters, as were any close second and any likely form with one or two more bound waters, which may last only among outer ones. The lowest of those was then taken, by that method and the potential's vibrations, or by DFT's own where those were in doubt. It's used in every method. The model with no outer waters uses the form from which that cluster was begun, which needn't be its own lowest. Except under its clusters, a species is described below as it is with no outer waters.", "outer_waters": "The learned potential searched about 250 arrangements of the outer waters on that form, and B3LYP-D4 relaxed the whole of the likeliest cluster in which the solute keeps its protons and ligands. Its vibrations are from one-sided differences of DFT's forces, less the potential's estimate of their anharmonic error. A solute X has the chemical potential of X(H₂O)₁₂, less that of (H₂O)₁₂ at a twelfth of the liquid's concentration. One minimum so stands for the liquid's many arrangements. Bound waters may come off as it relaxes, which leaves more than 12 outer ones, and those further ones are subtracted at water's own chemical potential. The solute's conformation isn't searched again among the waters, so it may keep an inner hydrogen bond that they would really open. A free ligand, or an ion with only water's ligands, usually has the mean of two or three independent searches. Any CCSD(T) value with outer waters is ωB97M-V's, plus what CCSD(T) changes in the reaction without them, in which each proton is for this counted as H₃O⁺ less H₂O. There is none if a species has another form among the waters.", "free_energies": "All methods share the terms for nuclear motion: a rigid rotor with B3LYP-D4's unscaled harmonic vibrations, from differences of its forces, with Grimme's free-rotor entropy for modes under about 100 cm⁻¹. Small imaginary wavenumbers, which waters' nearly free turns often give, count as real. The terms include the spin's multiplicity and the symmetry number, which for a complex and its clusters is that of its donors on the nearest ideal polyhedron, halved if it's chiral and its ligand isn't. A linear complex has the whole molecule's, if that is larger. Other forms, conformers and orbital degeneracy aren't counted. Solutes are at 1 mol/L, and water is the pure liquid.", "energies": "Final energies are single points by PySCF, in the def2-TZVPD basis with density fitting, in SMD's continuum of water at 25 °C, with SMD18's radii for Br and I and at least 2 Å for each metal. Elements past Kr have def2's scalar-relativistic core potentials, and there is no other relativity, no spin–orbit coupling and no counterpoise correction. The second continuum is C-PCM, with 1.2 times the van der Waals radii (1.32 Å for H, and at least 2.4 Å for metals) and no surface tensions. The values in a vacuum are on the same structures. There most ions with two or more negative charges don't bind their last electrons, which only the basis holds in. CCSD(T) is a composite estimate of its basis limit in a vacuum, with ωB97M-V's solvation energy added: Hartree–Fock in quadruple zeta, MP2's correlation extrapolated from triple and quadruple zeta (both by PySCF), and Psi4's DLPNO-CCSD(T) less its local MP2 in triple zeta, with its normal cut-offs, but for a tight one on pairs and looser ones on triples. The bases are jun-cc-pV(n+d)Z for H, B to F and Al to Cl, cc-pwCVnZ for the d block, and aug-cc-pwCVnZ less its highest diffuse shell for the heavier p block, with core potentials from Cu on. The d block's outer cores and the heavier p block's d shells are correlated, and other cores are frozen. On 14 small reactions of ours, the local approximation was 0.014 eV (0.6% of their mean size) from canonical CCSD(T) on average, and at most 0.04 eV (3%), and bound every complex a little too weakly.", "water": "With outer waters, a water molecule's chemical potential is the step from (H₂O)₁₂ to (H₂O)₁₃, by the means of about 16 searches of each. Without them, it's that of one molecule in the continuum, at 55.34 mol/L.", "properties": "Charges, spins and Wiberg's bond orders are of ωB97M-V's orbitals in SMD, in intrinsic atomic orbitals that are built on the free atoms' Hartree–Fock orbitals. The frontier levels are that calculation's too, where the lowest empty one is often a diffuse state, and the dipole is about the centre of mass.", "tests": "Of 464 species that were searched again with twice the starts, 13 came out over 14 kJ/mol lower with outer waters, which is 2.5 powers of ten in a constant, and 13 as much higher. The largest fall was 25 kJ/mol. Of 925 searches of outer waters on ions that had several, 1 ended over 25 kJ/mol above their middle one, or the lower of two. Such a stray is left out, but wouldn't be noticed in a complex with a ligand, which nearly always has only one. In 189 reactions with no outer waters, ωB97M-V/def2-QZVPPD was 2.9 kJ/mol from the main method on average (4.2% of their free energies' mean size). In 189 reactions with no outer waters, ωB97M-V by Psi4 was 0.9 kJ/mol from the main method on average (1.3% of their free energies' mean size).", "runs": "The runs below include those on rival forms, whose warnings needn't apply to the forms that are used."}, "results": [{"model": "with 12 outer waters", "equation": "[Pt(H₂O)₄]²⁺ + NH₂OH ⇌ [Pt(NH₂OH)(H₂O)₃]²⁺ + H₂O", "known_error": "Against 553 binding constants that were measured, or follow from measured constants, ωB97M-V's values with 12 outer waters were 2.5 powers of ten off on average (50% of their mean size), with a mean error of +1.8. The other methods' average misses were: PBE0-D3(BJ) 3.3, r²SCAN-D4 2.9, CCSD(T) 2.5 (on 131). Between like-charged cases that differ only in the ion or the ligand, the 2741 changes were off by 67% of their measured mean size, and 92% of the 1754 of a power of ten or more had the right sign. Within one oxidation state, the 2708 changes were off by 67% of their measured mean size, and 92% of the 1736 of a power of ten or more had the right sign. The check of ωB97M-V, whose marks were 2 powers of ten, 50% and 85%, was missed. For the 270 with a ligand that we class, like this one, as binding by one donor, the mean error was +0.3, with a standard deviation of 1.9. For the 78 with this case's charges, the mean error was +2.4, with a standard deviation of 1.8. Too few have this ion or this ligand to give an error for those.", "scatter": "Independent searches of one solute's outer waters scatter by about 6 kJ/mol, which here is a standard deviation of about 1.3 in the value.", "log₁₀ K of binding": {"ωB97M-V": 11.6, "PBE0-D3(BJ)": 13.4, "r²SCAN-D4": 13.1, "CCSD(T)": 12.7}, "agreement": "The 4 methods agree in sign, and span 1.8, or 16% of ωB97M-V's value. They share the structures and the model of the water, whose errors aren't in that spread."}, {"model": "with no outer waters", "equation": "[Pt(H₂O)₄]²⁺ + NH₂OH ⇌ [Pt(NH₂OH)(H₂O)₃]²⁺ + H₂O", "known_error": "Against 553 binding constants that were measured, or follow from measured constants, ωB97M-V's values with no outer waters were 9.3 powers of ten off on average (185% of their mean size), with a mean error of +9.3. The other methods' average misses were: PBE0-D3(BJ) 10.0, r²SCAN-D4 10.1, LC-ωPBE-D3(BJ) 10.4, CCSD(T) 9.1 (on 188). Between like-charged cases that differ only in the ion or the ligand, the 2741 changes were off by 121% of their measured mean size, and 93% of the 1754 of a power of ten or more had the right sign. Within one oxidation state, the 2708 changes were off by 120% of their measured mean size, and 93% of the 1736 of a power of ten or more had the right sign. The check of ωB97M-V, whose marks were 2 powers of ten, 50% and 85%, was missed. For the 270 with a ligand that we class, like this one, as binding by one donor, the mean error was +6.9, with a standard deviation of 5.1. For the 78 with this case's charges, the mean error was +4.3, with a standard deviation of 3.5. Too few have this ion or this ligand to give an error for those.", "log₁₀ K of binding": {"ωB97M-V": 13.2, "PBE0-D3(BJ)": 15.1, "r²SCAN-D4": 15.5, "LC-ωPBE-D3(BJ)": 14.0, "CCSD(T)": 14.3}, "agreement": "The 5 methods agree in sign, and span 2.3, or 17% of ωB97M-V's value. They share the structures and the model of the water, whose errors aren't in that spread.", "in_another_continuum": {"ωB97M-V in C-PCM": 14.7}}], "free_energy's_parts_kJ_per_mol": {"ωB97M-V energy in a vacuum": -121.4, "ωB97M-V SMD solvation": 32.5, "B3LYP-D4 nuclear motion, with spin and symmetry": 13.6, "total with no outer waters": -75.2, "ωB97M-V change to the model with outer waters": 9.0, "total with 12 outer waters": -66.1}, "species": [{"species": "[Pt(H₂O)₄]²⁺", "spin": "singlet", "spins_tried": ["singlet"], "coordination_number": 4, "shape": "square planar", "bonds_to_the_centre": [{"donor": "H₂O", "B3LYP-D4_lengths_Å": [2.039, 2.04, 2.04, 2.041], "ωB97M-V_bond_orders": [0.38, 0.38, 0.38, 0.38]}], "ωB97M-V_charges_e": {"Pt": 0.98, "H₂O, on average": 0.25}, "most_positive_proton": {"on": "O", "ωB97M-V_charge_e": 0.46, "B3LYP-D4_bond_length_Å": 0.976}, "ωB97M-V_levels_eV": {"highest filled": -10.311, "lowest empty": 0.051}, "ωB97M-V_dipole_D": 0.65, "ωB97M-V_SMD_solvation_energy_kJ_per_mol": -997.2, "CCSD_T1_diagnostic": 0.0139, "B3LYP-D4_zero_point_energy_kJ_per_mol": 272.6, "B3LYP-D4_symmetric_stretch_of_the_bonds_to_the_centre_cm⁻¹": 499, "symmetry_number": 8, "searched": {"relaxations by the learned potential": 264, "constitutions ranked by DFT": 3, "forms that DFT began to relax": 5}, "its_clusters_with_outer_waters": [{"hydrogen_bonds_given_to_the_outer_waters": 8, "hydrogen_bonds_taken_from_them": 1, "ωB97M-V_charge_on_them_e": 0.76, "B3LYP-D4_bonds_to_the_centre_Å": {"H₂O": [2.037, 2.038, 2.044, 2.045]}, "ωB97M-V_chemical_potential_less_that_with_no_outer_waters_kJ_per_mol": -75.3}, {"hydrogen_bonds_given_to_the_outer_waters": 8, "hydrogen_bonds_taken_from_them": 2, "ωB97M-V_charge_on_them_e": 0.74, "B3LYP-D4_bonds_to_the_centre_Å": {"H₂O": [2.038, 2.041, 2.043, 2.046]}, "ωB97M-V_chemical_potential_less_that_with_no_outer_waters_kJ_per_mol": -69.6}, {"hydrogen_bonds_given_to_the_outer_waters": 8, "hydrogen_bonds_taken_from_them": 2, "ωB97M-V_charge_on_them_e": 0.74, "B3LYP-D4_bonds_to_the_centre_Å": {"H₂O": [2.037, 2.042, 2.043, 2.05]}, "ωB97M-V_chemical_potential_less_that_with_no_outer_waters_kJ_per_mol": -62.2}]}, {"species": "NH₂OH", "spin": "singlet", "the_ligands'_movable_protons_are_on": {"O on N": 1}, "most_positive_proton": {"on": "O", "ωB97M-V_charge_e": 0.421, "B3LYP-D4_bond_length_Å": 0.969}, "ωB97M-V_most_negative_donor's_charge_e": -0.55, "ωB97M-V_levels_eV": {"highest filled": -10.035, "lowest empty": 1.509}, "ωB97M-V_dipole_D": 0.78, "ωB97M-V_SMD_solvation_energy_kJ_per_mol": -21.9, "CCSD_T1_diagnostic": 0.0104, "B3LYP-D4_zero_point_energy_kJ_per_mol": 104.1, "symmetry_number": 1, "searched": {"relaxations by the learned potential": 132, "constitutions ranked by DFT": 2, "forms that DFT began to relax": 3}, "its_clusters_with_outer_waters": [{"hydrogen_bonds_given_to_the_outer_waters": 2, "hydrogen_bonds_taken_from_them": 2, "ωB97M-V_charge_on_them_e": -0.06, "ωB97M-V_chemical_potential_less_that_with_no_outer_waters_kJ_per_mol": 6.5}, {"hydrogen_bonds_given_to_the_outer_waters": 2, "hydrogen_bonds_taken_from_them": 2, "ωB97M-V_charge_on_them_e": -0.05, "ωB97M-V_chemical_potential_less_that_with_no_outer_waters_kJ_per_mol": 9.8}, {"hydrogen_bonds_given_to_the_outer_waters": 1, "hydrogen_bonds_taken_from_them": 2, "ωB97M-V_charge_on_them_e": -0.06, "ωB97M-V_chemical_potential_less_that_with_no_outer_waters_kJ_per_mol": 15.2}]}, {"species": "[Pt(NH₂OH)(H₂O)₃]²⁺", "spin": "singlet", "spins_tried": ["singlet"], "coordination_number": 4, "shape": "square planar", "opposite_each_other": ["H₂O and H₂O", "H₂O and amine N of NH₂OH"], "bonds_to_the_centre": [{"donor": "amine N of NH₂OH", "B3LYP-D4_lengths_Å": [2.014], "ωB97M-V_bond_orders": [0.53]}, {"donor": "H₂O", "B3LYP-D4_lengths_Å": [2.045, 2.048, 2.084], "ωB97M-V_bond_orders": [0.37, 0.37, 0.3]}], "ωB97M-V_charges_e": {"Pt": 0.91, "NH₂OH": 0.38, "H₂O, on average": 0.24}, "the_ligands'_movable_protons_are_on": {"O on N": 1}, "most_positive_proton": {"on": "O", "ωB97M-V_charge_e": 0.46, "B3LYP-D4_bond_length_Å": 0.976}, "ωB97M-V_levels_eV": {"highest filled": -10.201, "lowest empty": 0.258}, "ωB97M-V_dipole_D": 4.87, "ωB97M-V_SMD_solvation_energy_kJ_per_mol": -955.7, "CCSD_T1_diagnostic": 0.0144, "B3LYP-D4_zero_point_energy_kJ_per_mol": 319.7, "symmetry_number": 2, "searched": {"relaxations by the learned potential": 528, "constitutions ranked by DFT": 24, "forms that DFT began to relax": 5}, "B3LYP-D4_harmonic_wavenumbers_cm⁻¹": "26 82 120 128 148 170 184 200 209 310 368 445 479 481 572 632 659 675 753 826 848 858 1013 1240 1329 1474 1577 1586 1591 1596 3397 3471 3664 3686 3699 3704 3737 3752 3767", "B3LYP-D4_atoms_Å": "Pt 0.000 0.000 0.000; N -0.779 0.307 -1.831; O -0.186 1.340 -2.588; H -1.794 0.481 -1.772; H -0.653 -0.534 -2.412; O 0.817 -0.284 1.896; O -1.868 -0.552 0.625; O 1.875 0.506 -0.651; H 0.158 -0.234 2.613; H -2.233 0.051 1.299; H 1.861 1.026 -1.478; H -0.352 2.166 -2.094; H 1.255 -1.149 1.995; H -1.885 -1.445 1.018; H 2.364 1.042 0.001", "its_clusters_with_outer_waters": [{"hydrogen_bonds_given_to_the_outer_waters": 8, "hydrogen_bonds_taken_from_them": 3, "ωB97M-V_charge_on_them_e": 0.66, "B3LYP-D4_bonds_to_the_centre_Å": {"amine N of NH₂OH": [2.018], "H₂O": [2.034, 2.056, 2.083]}, "ωB97M-V_chemical_potential_less_that_with_no_outer_waters_kJ_per_mol": -58.5}], "the_first_cluster's_B3LYP-D4_atoms_Å": "Pt 0.000 0.000 0.000; N -0.576 -0.490 -1.871; O -1.301 0.498 -2.585; H -1.169 -1.329 -1.839; H 0.258 -0.706 -2.459; O 0.567 0.545 1.929; O -1.741 -0.839 0.634; O 1.753 0.793 -0.723; H 0.040 1.361 2.186; H -2.304 -0.153 1.097; H 1.613 1.727 -1.077; H -1.841 1.039 -1.916; H 0.421 -0.145 2.635; H -1.590 -1.617 1.277; H 2.438 0.867 0.006; O 2.047 0.804 -5.292; H 2.871 1.302 -5.401; H 1.405 1.447 -4.909; O -3.103 1.179 1.634; H -3.861 1.125 2.236; H -2.436 1.771 2.057; O -0.924 2.682 2.325; H -0.829 3.217 1.494; H -0.786 3.290 3.066; O 1.997 -0.865 -3.079; H 2.255 -0.295 -2.331; H 2.084 -0.292 -3.877; O 0.323 -1.285 3.871; H 1.189 -1.638 4.134; H -0.068 -0.935 4.688; O -0.801 3.894 -0.095; H -0.997 4.840 -0.170; H 0.007 3.738 -0.645; O 1.307 3.198 -1.674; H 2.085 3.763 -1.795; H 0.942 3.017 -2.581; O 3.296 0.900 1.419; H 2.457 0.878 1.925; H 3.692 1.764 1.614; O -1.315 -2.812 2.235; H -2.144 -3.093 2.689; H -0.753 -2.395 2.924; O 0.193 2.355 -3.969; H -0.413 2.932 -4.459; H -0.375 1.677 -3.530; O -2.674 2.071 -1.022; H -2.985 1.698 -0.171; H -2.038 2.774 -0.746; O -3.693 -3.612 3.375; H -4.141 -2.905 3.866; H -3.604 -4.335 4.017"}], "run_times": ["a search by a learned potential (OrbMol-v2, with a cheap continuum), with single points by B3LYP-D4 in C-PCM water in PySCF, 4 runs (3 to 18 atoms): 18 to 156 s each on 8 vCPUs (AMD EPYC, Intel Xeon).", "relaxation of the likeliest forms by B3LYP-D4 in C-PCM water, in PySCF, 3 runs (3 to 13 atoms): 17 to 214 s each on 4 vCPUs (AMD EPYC).", "a search by a learned potential (OrbMol-v2, with a cheap continuum), with single points and forces by B3LYP-D4 in C-PCM water in PySCF, 3 runs (13 to 18 atoms): 95 to 212 s each on 8 vCPUs (AMD EPYC).", "vibrations by B3LYP-D4 in C-PCM water, in PySCF, 4 runs (3 to 13 atoms): 5 to 333 s each on 4 vCPUs (AMD EPYC, Intel Xeon).", "def2-TZVPD single points in PySCF, in four functionals in SMD water, and in ωB97M-V also in C-PCM and a vacuum, 9 runs (3 to 15 atoms): 11 to 249 s each on 4 vCPUs (AMD EPYC).", "relaxation of the likeliest forms by B3LYP-D4 in C-PCM water, in PySCF, 2 runs (13 to 15 atoms): 69 to 283 s each on 8 vCPUs (AMD EPYC).", "a search of outer waters by a learned potential (OrbMol-v2, with a cheap continuum), 7 runs (41 to 51 atoms): 425 to 804 s each on 32 vCPUs (AMD EPYC, Intel Xeon).", "relaxation with outer waters by B3LYP-D4 in C-PCM water, in PySCF, 7 runs (41 to 51 atoms): 406 to 1,226 s each on 16 vCPUs (AMD EPYC, Intel Xeon).", "vibrations with outer waters by B3LYP-D4 in C-PCM water, in PySCF, 11 runs (41 to 51 atoms): 809 to 1,464 s each on 32 vCPUs (AMD EPYC, Intel Xeon).", "def2-TZVPD single points in PySCF, in three functionals in SMD water, 4 runs (49 to 51 atoms): 696 to 900 s each on 16 vCPUs (AMD EPYC, Intel Xeon).", "def2-TZVPD single points in PySCF, in three functionals in SMD water, 3 runs (41 atoms): 702 to 901 s each on 8 vCPUs (AMD EPYC, Intel Xeon).", "vibrations by B3LYP-D4 in C-PCM water, in PySCF (15 atoms): 291 s on 16 vCPUs (AMD EPYC)."]}